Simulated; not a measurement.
{"material": "amorphous Hf₀.₇Ga₀.₃O₁.₈₅ on Si₃Ge", "family": "amorphous insulators on silicon, germanium and other cubic channels", "design": {"channel": "Si3Ge", "host": "Hf", "guest": "Ga", "share": 0.3, "nitrogen": 0}, "what": "one periodic stack of amorphous Hf₀.₇Ga₀.₃O₁.₈₅ and Si₃Ge(001), with two interfaces", "formula": "Ga12Hf28Ge24O90Si64", "method": "A stack is periodic, with two abrupt interfaces on Si₃Ge(001), and has no native oxide, interlayer, hydrogen or fixed charge. The insulator has just enough extra anions to take the electrons of the faces' cut bonds. The channel is an unstrained, ordered cell of eight atoms, and not a random alloy. The insulator was melted and quenched between the faces by the learned potential PET-MAD, with every mass set to 25 u, under restraints that keep the channel whole, its back bonds free of anions, the anions apart and the film unpolarised. Then r²SCAN relaxed it for up to about eight steps at one k-point, with the channel's inner planes held, and lined up the two sides by the potentials at their atoms. The insulator's edges are medians over 6 cells of the glass alone, which PET-MAD quenched and r²SCAN relaxed. They are from PBE0 with 1/ε∞ of exact exchange, in one snapshot of PET-MAD's zero-point and 300 K vibrations. The channel's edges are HSE06's at r²SCAN's lattice, with the valence edge raised as spin–orbit coupling raises r²SCAN's. The code is our DFT code, but for the channel's lattice and spin–orbit shift and the glass's ε∞, which are VASP's.", "check_against_measurements": {"summary": "This method failed its check, against internal photoemission from one group on 12 channels and photoemission from seven groups on silicon. Between channels, a change in the insulator's conduction edge over the channel's valence edge was 0.68 eV off (root mean square), where 0.5 was allowed and predicting no change gives 0.70. A change of insulator was 0.69 eV off for electrons, against 0.64, and 0.87 for holes, against 0.92. Without silica, both were about twice as far off as predicting no change. Against internal photoemission, the conduction edges of insulators other than silica lay 0.5 eV too low on silicon, on average, and 0.5 eV too high on germanium. Barriers for holes were 0.7 eV too high on average, and Al₂O₃'s and HfO₂'s on silicon 0.9 to 2.3 eV too high. Nine of the alloy channels weren't compared, SiGe among them. The channel's gap, which the barrier for electrons subtracts, is unchecked, as are the density, the permittivity and the bonds.", "properties": {}}, "caveats": ["The potential feels no long-range field, and it sets where the ions near the interface end up, and so the interface's dipole. Melting eight pairs again in r²SCAN moved their mean barriers by up to 0.7 eV, and the standard errors leave that out.", "A stack has a gap if r²SCAN gives it over 0.3 eV at its one k-point. The others are averaged in, and the mean is unsound if they are the majority.", "By our own rule, a cell is partly crystallised if its cations' strongest Bragg peak is over half a perfect crystal's. Glassy ones have 0.15 to 0.4 of it, and some lie between.", "The hybrid's gaps of these glasses can miss those of real films by about 2 eV either way. Silica's is 9.9 eV against a measured 8.9 (Afanas'ev and Stesmans, 2000)."], "against_photoemission": "This very pair wasn't compared. In the check's HfO₂ on Si, the insulator's conduction edge over the channel's valence edge is 0.65 eV below the median of 3 series of measurements (whose values span 0.1 eV), and the barrier for holes is 1.12 eV above the median of 6 series of measurements (whose values span 0.6 eV). In the check's Hf₀.₇Si₀.₃O₂ on Si, the insulator's conduction edge over the channel's valence edge is 0.37 eV below the median of 2 series of measurements (whose values span 0.5 eV), and the barrier for holes is 1.20 eV above the median of 2 series of measurements (whose values span 0.6 eV). In the check's Hf₀.₉Si₀.₁O₂ on Si, the insulator's conduction edge over the channel's valence edge is 0.25 eV below one group's measured value, and the barrier for holes is 0.63 eV above one group's measured value. This design may miss by another amount.", "this_stack": {"electron_barrier_ev": 1.282, "hole_barrier_ev": 3.77, "r2scan_gap_at_one_k_point_ev": 0.948}, "mean_of_all_stacks": {"electron_barrier_ev": 1.527, "hole_barrier_ev": 3.525, "percent_with_a_gap": 70.0}, "partly_crystallised": false, "strongest_bragg_peak_of_the_cations": 0.27, "mean_atom_of_the_channel_faces": {"bonds_to_insulator_anions": 2.0, "bonds_to_insulator_cations": 0.0, "bonds_along_the_face": 0.0, "share_with_under_four_bonds": 0.0}, "largest_force_left_ev_angstrom": 0.061, "quench_ps": 13.8, "structure_from_learned_potential": {"lattice_angstrom": [[10.99, 0.0, 0.0], [0.0, 10.99, 0.0], [0.0, 0.0, 30.319]], "sites_fractional": [["Si", 0.0236, 0.9973, 0.457], ["Si", 0.2211, 0.2118, 0.4544], ["Si", 0.0138, 0.512, 0.4531], ["Si", 0.2242, 0.711, 0.4581], ["Si", 0.5194, 0.032, 0.4568], ["Si", 0.7506, 0.2077, 0.4657], ["Si", 0.5094, 0.5234, 0.4571], ["Si", 0.7306, 0.7171, 0.4571], ["Ge", 0.1192, 0.3636, 0.4097], ["Si", 0.3794, 0.1294, 0.409], ["Ge", 0.1275, 0.8603, 0.4104], ["Si", 0.3764, 0.6273, 0.4091], ["Ge", 0.6306, 0.3664, 0.4191], ["Si", 0.8806, 0.1131, 0.4123], ["Ge", 0.6206, 0.8715, 0.4148], ["Si", 0.8765, 0.6248, 0.4091], ["Si", 0.9933, 0.2442, 0.3635], ["Ge", 0.2532, 0.9968, 0.3642], ["Si", 0.9968, 0.7492, 0.3626], ["Ge", 0.2501, 0.496, 0.364], ["Si", 0.5029, 0.2556, 0.3649], ["Ge", 0.7494, 0.995, 0.3652], ["Si", 0.4983, 0.7524, 0.3638], ["Ge", 0.7478, 0.4942, 0.3655], ["Si", 0.1236, 0.1264, 0.3172], ["Si", 0.3764, 0.3736, 0.3172], ["Si", 0.1236, 0.6264, 0.3172], ["Si", 0.3764, 0.8736, 0.3172], ["Si", 0.6236, 0.1264, 0.3172], ["Si", 0.8764, 0.3736, 0.3172], ["Si", 0.6236, 0.6264, 0.3172], ["Si", 0.8764, 0.8736, 0.3172], ["Si", 0.9986, 0.0014, 0.2729], ["Si", 0.2514, 0.2486, 0.2729], ["Si", 0.9986, 0.5014, 0.2729], ["Si", 0.2514, 0.7486, 0.2729], ["Si", 0.4986, 0.0014, 0.2729], ["Si", 0.7514, 0.2486, 0.2729], ["Si", 0.4986, 0.5014, 0.2729], ["Si", 0.7514, 0.7486, 0.2729], ["Ge", 0.1236, 0.3736, 0.2276], ["Si", 0.3764, 0.1264, 0.2276], ["Ge", 0.1236, 0.8736, 0.2276], ["Si", 0.3764, 0.6264, 0.2276], ["Ge", 0.6236, 0.3736, 0.2276], ["Si", 0.8764, 0.1264, 0.2276], ["Ge", 0.6236, 0.8736, 0.2276], ["Si", 0.8764, 0.6264, 0.2276], ["Si", 0.9986, 0.2486, 0.1812], ["Ge", 0.2514, 0.0014, 0.1812], ["Si", 0.9986, 0.7486, 0.1812], ["Ge", 0.2514, 0.5014, 0.1812], ["Si", 0.4986, 0.2486, 0.1812], ["Ge", 0.7514, 0.0014, 0.1812], ["Si", 0.4986, 0.7486, 0.1812], ["Ge", 0.7514, 0.5014, 0.1812], ["Si", 0.1236, 0.1264, 0.1359], ["Si", 0.3764, 0.3736, 0.1359], ["Si", 0.1236, 0.6264, 0.1359], ["Si", 0.3764, 0.8736, 0.1359], ["Si", 0.6236, 0.1264, 0.1359], ["Si", 0.8764, 0.3736, 0.1359], ["Si", 0.6236, 0.6264, 0.1359], ["Si", 0.8764, 0.8736, 0.1359], ["Si", 0.9991, 0.9996, 0.0924], ["Si", 0.2529, 0.2495, 0.0904], ["Si", 0.9969, 0.5064, 0.0892], ["Si", 0.2485, 0.7521, 0.0899], ["Si", 0.5002, 0.0032, 0.0891], ["Si", 0.7527, 0.2491, 0.0915], ["Si", 0.4969, 0.5032, 0.0935], ["Si", 0.7523, 0.7545, 0.0902], ["Ge", 0.1248, 0.3777, 0.0456], ["Si", 0.3827, 0.1325, 0.0428], ["Ge", 0.1221, 0.8814, 0.0443], ["Si", 0.3823, 0.6313, 0.0474], ["Ge", 0.6296, 0.3842, 0.05], ["Si", 0.8827, 0.1279, 0.0476], ["Ge", 0.6376, 0.8892, 0.0425], ["Si", 0.8787, 0.6397, 0.0428], ["Si", 0.0102, 0.2401, 0.0024], ["Ge", 0.2235, 0.0354, 0.9972], ["Si", 0.9806, 0.7835, 0.9967], ["Ge", 0.2816, 0.4794, 0.0005], ["Si", 0.502, 0.2768, 0.0025], ["Ge", 0.7874, 0.013, 0.9859], ["Si", 0.5224, 0.7424, 0.0053], ["Ge", 0.726, 0.5314, 0.9996], ["O", 0.981, 0.9219, 0.5004], ["Ga", 0.3869, 0.8657, 0.5285], ["Hf", 0.8858, 0.1829, 0.7314], ["O", 0.3251, 0.8955, 0.8522], ["O", 0.6106, 0.4048, 0.6461], ["O", 0.4995, 0.9584, 0.6408], ["O", 0.62, 0.6205, 0.4768], ["O", 0.2566, 0.2563, 0.7161], ["O", 0.266, 0.7667, 0.5055], ["O", 0.5896, 0.2409, 0.9598], ["O", 0.3151, 0.5897, 0.5789], ["O", 0.7766, 0.6134, 0.7867], ["O", 0.9709, 0.3118, 0.772], ["O", 0.2926, 0.9115, 0.5776], ["O", 0.3323, 0.9843, 0.71], ["O", 0.9526, 0.1425, 0.661], ["O", 0.2546, 0.9832, 0.944], ["O", 0.1285, 0.5986, 0.4723], ["Ga", 0.6689, 0.8172, 0.8569], ["O", 0.537, 0.4593, 0.7487], ["Hf", 0.0219, 0.4889, 0.6089], ["O", 0.413, 0.4884, 0.4953], ["O", 0.4308, 0.9948, 0.4966], ["O", 0.7153, 0.9796, 0.8458], ["Hf", 0.219, 0.4545, 0.6974], ["O", 0.7916, 0.731, 0.5916], ["Ga", 0.149, 0.0143, 0.5777], ["Hf", 0.3963, 0.9026, 0.9162], ["Ga", 0.9808, 0.3871, 0.8492], ["O", 0.7786, 0.0394, 0.7171], ["O", 0.0641, 0.13, 0.7328], ["O", 0.0956, 0.4013, 0.5557], ["Hf", 0.4134, 0.1301, 0.7471], ["Hf", 0.1654, 0.5973, 0.7915], ["Ga", 0.3348, 0.959, 0.6445], ["O", 0.2237, 0.0758, 0.6309], ["O", 0.0258, 0.0207, 0.8555], ["Hf", 0.4764, 0.4961, 0.6082], ["O", 0.5726, 0.664, 0.6268], ["O", 0.5297, 0.5676, 0.8226], ["O", 0.0403, 0.648, 0.5744], ["Hf", 0.5822, 0.3794, 0.8127], ["O", 0.8317, 0.1154, 0.7942], ["O", 0.1437, 0.5936, 0.6466], ["O", 0.0727, 0.8681, 0.5897], ["Hf", 0.6282, 0.049, 0.6767], ["O", 0.3944, 0.3676, 0.9863], ["O", 0.9311, 0.4521, 0.4916], ["Hf", 0.137, 0.6413, 0.9078], ["O", 0.2381, 0.5007, 0.9437], ["O", 0.4751, 0.7377, 0.7206], ["O", 0.1588, 0.8955, 0.7729], ["O", 0.7439, 0.4627, 0.9474], ["Hf", 0.7677, 0.6975, 0.6585], ["O", 0.3866, 0.4569, 0.6716], ["Ga", 0.7753, 0.3796, 0.6433], ["O", 0.2714, 0.5349, 0.8505], ["O", 0.7954, 0.0938, 0.9307], ["Hf", 0.1478, 0.259, 0.7759], ["O", 0.2249, 0.6259, 0.7247], ["Hf", 0.2351, 0.389, 0.8877], ["Hf", 0.6008, 0.6392, 0.759], ["Ga", 0.5122, 0.7881, 0.6615], ["O", 0.1252, 0.1032, 0.4701], ["O", 0.3018, 0.7179, 0.9053], ["O", 0.7167, 0.1556, 0.6355], ["Hf", 0.9203, 0.825, 0.5539], ["O", 0.519, 0.7877, 0.5469], ["O", 0.9132, 0.2956, 0.9684], ["Hf", 0.6496, 0.677, 0.5527], ["O", 0.2103, 0.4297, 0.767], ["O", 0.8829, 0.869, 0.7797], ["O", 0.126, 0.828, 0.6952], ["O", 0.4817, 0.244, 0.7914], ["Hf", 0.8596, 0.472, 0.7514], ["O", 0.9758, 0.5169, 0.8099], ["Hf", 0.908, 0.7058, 0.8181], ["O", 0.314, 0.7149, 0.7919], ["Hf", 0.7647, 0.2946, 0.9285], ["O", 0.5596, 0.0195, 0.7467], ["O", 0.326, 0.7869, 0.6532], ["O", 0.8917, 0.888, 0.9768], ["O", 0.1146, 0.1522, 0.9811], ["O", 0.6137, 0.6421, 0.9839], ["O", 0.0567, 0.4728, 0.8951], ["Ga", 0.0537, 0.6632, 0.6964], ["O", 0.2626, 0.1199, 0.795], ["Ga", 0.0101, 0.8595, 0.7393], ["O", 0.9127, 0.7572, 0.6891], ["O", 0.6012, 0.5093, 0.5621], ["Ga", 0.5104, 0.2022, 0.9028], ["O", 0.6299, 0.8031, 0.7947], ["O", 0.8421, 0.9681, 0.579], ["O", 0.5276, 0.7809, 0.883], ["Hf", 0.8733, 0.1318, 0.6002], ["O", 0.3823, 0.3591, 0.5815], ["O", 0.8137, 0.751, 0.8698], ["Hf", 0.8623, 0.0869, 0.8603], ["O", 0.0443, 0.1401, 0.572], ["O", 0.7191, 0.5864, 0.7098], ["Ga", 0.5221, 0.3744, 0.697], ["Hf", 0.2836, 0.4239, 0.5358], ["O", 0.0829, 0.7046, 0.8479], ["O", 0.3746, 0.2878, 0.8916], ["Hf", 0.7175, 0.9651, 0.7769], ["Hf", 0.1866, 0.9801, 0.8273], ["O", 0.2619, 0.2765, 0.4994], ["O", 0.4459, 0.8264, 0.9729], ["O", 0.8282, 0.2234, 0.5127], ["O", 0.7852, 0.7481, 0.507], ["O", 0.5129, 0.2039, 0.6964], ["Hf", 0.2015, 0.7223, 0.5983], ["O", 0.6342, 0.1161, 0.4753], ["O", 0.0165, 0.5023, 0.7133], ["O", 0.6727, 0.8501, 0.6772], ["O", 0.1194, 0.3553, 0.6506], ["O", 0.8588, 0.5296, 0.6368], ["Hf", 0.3989, 0.6865, 0.8492], ["Hf", 0.2924, 0.8061, 0.7281], ["O", 0.1302, 0.2974, 0.8426], ["O", 0.7431, 0.3706, 0.7891], ["O", 0.8779, 0.2721, 0.8735], ["O", 0.0304, 0.6973, 0.7627], ["O", 0.8164, 0.3341, 0.7017], ["O", 0.0503, 0.7132, 0.9572], ["Hf", 0.1288, 0.1821, 0.6702], ["Ga", 0.9508, 0.329, 0.5317], ["O", 0.6311, 0.2938, 0.8745], ["O", 0.884, 0.3306, 0.5942], ["O", 0.5001, 0.0425, 0.9068]]}, "structure_after_r2scan": {"lattice_angstrom": [[10.99, 0.0, 0.0], [0.0, 10.99, 0.0], [0.0, 0.0, 30.319]], "sites_fractional": [["Si", 0.0229, 0.9984, 0.4543], ["Si", 0.2203, 0.2115, 0.4522], ["Si", 0.0096, 0.5178, 0.4508], ["Si", 0.2261, 0.7102, 0.4552], ["Si", 0.5163, 0.0304, 0.4553], ["Si", 0.745, 0.2089, 0.461], ["Si", 0.5078, 0.5217, 0.4555], ["Si", 0.7269, 0.7165, 0.4555], ["Ge", 0.1149, 0.3635, 0.4097], ["Si", 0.3783, 0.129, 0.4079], ["Ge", 0.1277, 0.8602, 0.4093], ["Si", 0.3771, 0.6252, 0.4077], ["Ge", 0.6287, 0.3666, 0.4182], ["Si", 0.8787, 0.1127, 0.411], ["Ge", 0.6179, 0.8704, 0.4142], ["Si", 0.8742, 0.6287, 0.4073], ["Si", 0.992, 0.2431, 0.3626], ["Ge", 0.253, 0.9968, 0.3632], ["Si", 0.997, 0.7501, 0.3614], ["Ge", 0.2482, 0.495, 0.3636], ["Si", 0.5021, 0.2544, 0.3641], ["Ge", 0.748, 0.9941, 0.3643], ["Si", 0.4975, 0.7512, 0.3629], ["Ge", 0.7473, 0.4946, 0.3647], ["Si", 0.1236, 0.1264, 0.3172], ["Si", 0.3764, 0.3736, 0.3172], ["Si", 0.1236, 0.6264, 0.3172], ["Si", 0.3764, 0.8736, 0.3172], ["Si", 0.6236, 0.1264, 0.3172], ["Si", 0.8764, 0.3736, 0.3172], ["Si", 0.6236, 0.6264, 0.3172], ["Si", 0.8764, 0.8736, 0.3172], ["Si", 0.9986, 0.0014, 0.2729], ["Si", 0.2514, 0.2486, 0.2729], ["Si", 0.9986, 0.5014, 0.2729], ["Si", 0.2514, 0.7486, 0.2729], ["Si", 0.4986, 0.0014, 0.2729], ["Si", 0.7514, 0.2486, 0.2729], ["Si", 0.4986, 0.5014, 0.2729], ["Si", 0.7514, 0.7486, 0.2729], ["Ge", 0.1236, 0.3736, 0.2276], ["Si", 0.3764, 0.1264, 0.2276], ["Ge", 0.1236, 0.8736, 0.2276], ["Si", 0.3764, 0.6264, 0.2276], ["Ge", 0.6236, 0.3736, 0.2276], ["Si", 0.8764, 0.1264, 0.2276], ["Ge", 0.6236, 0.8736, 0.2276], ["Si", 0.8764, 0.6264, 0.2276], ["Si", 0.9986, 0.2486, 0.1812], ["Ge", 0.2514, 0.0014, 0.1812], ["Si", 0.9986, 0.7486, 0.1812], ["Ge", 0.2514, 0.5014, 0.1812], ["Si", 0.4986, 0.2486, 0.1812], ["Ge", 0.7514, 0.0014, 0.1812], ["Si", 0.4986, 0.7486, 0.1812], ["Ge", 0.7514, 0.5014, 0.1812], ["Si", 0.1236, 0.1264, 0.1359], ["Si", 0.3764, 0.3736, 0.1359], ["Si", 0.1236, 0.6264, 0.1359], ["Si", 0.3764, 0.8736, 0.1359], ["Si", 0.6236, 0.1264, 0.1359], ["Si", 0.8764, 0.3736, 0.1359], ["Si", 0.6236, 0.6264, 0.1359], ["Si", 0.8764, 0.8736, 0.1359], ["Si", 0.9999, 0.9975, 0.0921], ["Si", 0.2518, 0.2496, 0.0901], ["Si", 0.9976, 0.5051, 0.0892], ["Si", 0.2488, 0.7513, 0.0897], ["Si", 0.5, 0.0024, 0.0888], ["Si", 0.7527, 0.2484, 0.0915], ["Si", 0.4972, 0.502, 0.093], ["Si", 0.7524, 0.7541, 0.0901], ["Ge", 0.1229, 0.3761, 0.0442], ["Si", 0.3793, 0.1299, 0.0422], ["Ge", 0.1218, 0.8785, 0.0429], ["Si", 0.3808, 0.6295, 0.0465], ["Ge", 0.6284, 0.3807, 0.049], ["Si", 0.8824, 0.1264, 0.0476], ["Ge", 0.6349, 0.8858, 0.0421], ["Si", 0.8763, 0.6353, 0.0425], ["Si", 0.0089, 0.2359, 0.0018], ["Ge", 0.2211, 0.0341, 0.996], ["Si", 0.9776, 0.7784, 0.9968], ["Ge", 0.2814, 0.4763, 0.0002], ["Si", 0.4975, 0.2741, 0.0026], ["Ge", 0.788, 0.0053, 0.988], ["Si", 0.5218, 0.7384, 0.0045], ["Ge", 0.7229, 0.5286, 0.9991], ["O", 0.9814, 0.9227, 0.498], ["Ga", 0.3837, 0.864, 0.5275], ["Hf", 0.8752, 0.1757, 0.7307], ["O", 0.3197, 0.8846, 0.8507], ["O", 0.6048, 0.3935, 0.6441], ["O", 0.4939, 0.9448, 0.6418], ["O", 0.618, 0.6188, 0.475], ["O", 0.2361, 0.2492, 0.711], ["O", 0.2673, 0.7632, 0.503], ["O", 0.5823, 0.2332, 0.9594], ["O", 0.3141, 0.5835, 0.5778], ["O", 0.7744, 0.6016, 0.7853], ["O", 0.965, 0.3035, 0.7683], ["O", 0.2859, 0.898, 0.577], ["O", 0.3359, 0.9661, 0.7147], ["O", 0.9286, 0.1487, 0.6622], ["O", 0.2528, 0.9799, 0.9425], ["O", 0.1283, 0.5993, 0.469], ["Ga", 0.6646, 0.8039, 0.8572], ["O", 0.5349, 0.4485, 0.747], ["Hf", 0.0195, 0.4839, 0.6066], ["O", 0.4108, 0.4874, 0.4938], ["O", 0.4296, 0.9937, 0.496], ["O", 0.7151, 0.9651, 0.847], ["Hf", 0.2132, 0.4411, 0.6953], ["O", 0.7892, 0.7354, 0.5908], ["Ga", 0.1477, 0.0003, 0.5839], ["Hf", 0.3924, 0.8955, 0.915], ["Ga", 0.975, 0.3764, 0.8497], ["O", 0.7711, 0.029, 0.7176], ["O", 0.052, 0.1177, 0.7291], ["O", 0.0829, 0.3929, 0.5519], ["Hf", 0.4125, 0.1184, 0.7492], ["Hf", 0.1605, 0.5799, 0.7914], ["Ga", 0.332, 0.9457, 0.6515], ["O", 0.2239, 0.0581, 0.6367], ["O", 0.0191, 0.0123, 0.855], ["Hf", 0.4737, 0.4877, 0.6058], ["O", 0.5708, 0.6565, 0.6253], ["O", 0.5259, 0.5564, 0.8214], ["O", 0.046, 0.6368, 0.5713], ["Hf", 0.5798, 0.37, 0.8127], ["O", 0.8272, 0.1051, 0.795], ["O", 0.1386, 0.5886, 0.6453], ["O", 0.0628, 0.8578, 0.5897], ["Hf", 0.6206, 0.0365, 0.6778], ["O", 0.3956, 0.3685, 0.9842], ["O", 0.9184, 0.4733, 0.4901], ["Hf", 0.1309, 0.6301, 0.9086], ["O", 0.2315, 0.4914, 0.943], ["O", 0.4726, 0.7236, 0.7204], ["O", 0.154, 0.8842, 0.7751], ["O", 0.7404, 0.4553, 0.9472], ["Hf", 0.7666, 0.695, 0.6578], ["O", 0.3818, 0.4456, 0.6695], ["Ga", 0.7703, 0.3857, 0.6433], ["O", 0.2669, 0.5199, 0.8502], ["O", 0.7894, 0.0857, 0.9322], ["Hf", 0.1388, 0.2455, 0.7725], ["O", 0.2206, 0.6114, 0.7244], ["Hf", 0.2263, 0.3755, 0.8878], ["Hf", 0.5987, 0.6273, 0.7585], ["Ga", 0.5077, 0.7752, 0.6614], ["O", 0.1242, 0.1037, 0.468], ["O", 0.2946, 0.709, 0.9046], ["O", 0.7032, 0.1335, 0.6335], ["Hf", 0.9132, 0.8305, 0.5507], ["O", 0.5158, 0.7838, 0.5456], ["O", 0.9116, 0.2892, 0.967], ["Hf", 0.6469, 0.6757, 0.5522], ["O", 0.205, 0.4152, 0.7653], ["O", 0.8797, 0.8562, 0.7792], ["O", 0.126, 0.8187, 0.6963], ["O", 0.4763, 0.237, 0.7919], ["Hf", 0.856, 0.4621, 0.75], ["O", 0.9718, 0.5033, 0.8092], ["Hf", 0.9053, 0.6934, 0.8179], ["O", 0.3082, 0.7, 0.7921], ["Hf", 0.7597, 0.2869, 0.9297], ["O", 0.5568, 0.0115, 0.75], ["O", 0.323, 0.7742, 0.6539], ["O", 0.8888, 0.8814, 0.9752], ["O", 0.113, 0.1505, 0.9787], ["O", 0.6122, 0.6389, 0.9819], ["O", 0.0497, 0.4614, 0.8951], ["Ga", 0.0517, 0.6545, 0.696], ["O", 0.256, 0.1104, 0.7932], ["Ga", 0.0102, 0.8502, 0.7404], ["O", 0.9117, 0.7511, 0.6883], ["O", 0.6003, 0.5061, 0.5605], ["Ga", 0.5049, 0.1945, 0.9027], ["O", 0.6282, 0.7915, 0.7944], ["O", 0.8398, 0.9775, 0.5721], ["O", 0.5211, 0.7697, 0.8815], ["Hf", 0.8598, 0.1353, 0.6], ["O", 0.38, 0.3545, 0.5775], ["O", 0.808, 0.7339, 0.8688], ["Hf", 0.8563, 0.0779, 0.8615], ["O", 0.0496, 0.1325, 0.5905], ["O", 0.7158, 0.5797, 0.7076], ["Ga", 0.517, 0.3639, 0.6956], ["Hf", 0.2796, 0.4216, 0.5329], ["O", 0.0775, 0.6887, 0.8477], ["O", 0.364, 0.2727, 0.8918], ["Hf", 0.7167, 0.9544, 0.7782], ["Hf", 0.1823, 0.9737, 0.8281], ["O", 0.2637, 0.2744, 0.4973], ["O", 0.4484, 0.8206, 0.9703], ["O", 0.8229, 0.2314, 0.5079], ["O", 0.7801, 0.7492, 0.5056], ["O", 0.5038, 0.1928, 0.6969], ["Hf", 0.1997, 0.7146, 0.5965], ["O", 0.6318, 0.1154, 0.4725], ["O", 0.0111, 0.4926, 0.711], ["O", 0.6676, 0.8407, 0.6782], ["O", 0.1135, 0.3518, 0.6458], ["O", 0.8557, 0.5292, 0.6338], ["Hf", 0.3922, 0.6739, 0.8495], ["Hf", 0.2899, 0.7889, 0.7303], ["O", 0.1219, 0.2871, 0.8403], ["O", 0.7387, 0.3582, 0.7871], ["O", 0.8694, 0.2635, 0.8733], ["O", 0.028, 0.6845, 0.7622], ["O", 0.8044, 0.3299, 0.7003], ["O", 0.0452, 0.7082, 0.9565], ["Hf", 0.1089, 0.1759, 0.6634], ["Ga", 0.9295, 0.3469, 0.5279], ["O", 0.6242, 0.2868, 0.8739], ["O", 0.8688, 0.3286, 0.5911], ["O", 0.4965, 0.0338, 0.9032]]}, "definitions": "The barrier for holes is the channel's valence edge less the insulator's, and that for electrons is the insulator's conduction edge less the channel's. By our own rule, the glass's valence edge passes over one filled level for every 20 anions, which in oxides usually puts it 0.2 to 0.7 eV under the highest, and with nitrogen can put it further. Its conduction edge passes over up to as many empty levels that are spread over fewer than ten atoms.", "run_times": ["r²SCAN and HSE06 on the channel's crystal in our DFT code (8 atoms): 120 s on 16 vCPUs (Intel Xeon).", "melt, quench and vibrations of the glass with PET-MAD, 6 runs (114 atoms): 1,248 to 3,515 s each on 4 vCPUs (AMD EPYC, Intel Xeon).", "r²SCAN relaxation of the glass in our DFT code, 6 runs (114 atoms): 141 to 385 s each on 16 vCPUs (AMD EPYC).", "levels of the glass in our DFT code, once with HSE06 and twice with dielectric-dependent PBE0, 6 runs (114 atoms): 635 to 1,113 s each on 16 vCPUs (AMD EPYC, Intel Xeon).", "melt and quench of the insulator on the channel with PET-MAD, 10 runs (218 atoms): 560 to 1,276 s each on 16 vCPUs (AMD EPYC, Intel Xeon).", "r²SCAN relaxation of the stack in our DFT code, 10 runs (218 atoms): 152 to 430 s each on 16 vCPUs (AMD EPYC, Intel Xeon)."]}